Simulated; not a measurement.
{"formula": "In3SeF7", "space_group": "P3m1", "property": "spin–orbit splittings at the band edges", "method": {"name": "r²SCAN with spin–orbit coupling", "program": "dft", "known_error": "In our tests on 11 semiconductors with no atom heavier than tellurium, r²SCAN's split-off energies were typically 5% under the measured ones (in Carrier and Wei, arXiv:cond-mat/0403409), while its gaps are usually too narrow, and its spin splittings have had only one test against measurement (Sakano et al., arXiv:1205.3005)."}, "notes": ["The bands, and so the gap, were made self-consistent with spin–orbit coupling, with no atom moved.", "The remaining notes are on the crystal's structure and ground state.", "The gap of a halide in r²SCAN+rVV10 is typically 25 to 35% too narrow, by our tests."], "structure": {"cell": {"a": 6.814, "c": 5.673}, "sites": [["In", "3d", 0.1623, 0.8377, 0], ["Se", "1a", 0, 0, 0.3099], ["F", "1b", "1/3", "2/3", 0.8115], ["F", "3d", 0.4823, 0.5177, 0.1498], ["F", "3d", 0.8566, 0.1434, 0.8036]], "relaxed_in": "r²SCAN+rVV10", "starting_structure": "a calculated one from the Alexandria database"}, "values": {"r²SCAN_gap_without_the_coupling_eV": 3.17, "r²SCAN_gap_with_the_coupling_eV": 3.08, "valence_top_at": "A", "conduction_bottom_at": "Γ", "valence_spin_splitting_meV": 0, "valence_spin_splitting_coefficient_α_eV_Å": "under 0.05", "conduction_spin_splitting_meV": 0, "conduction_spin_splitting_coefficient_α_eV_Å": 0.11}, "ground_state": {"method": "r²SCAN+rVV10", "program": "dft", "energy_above_hull_meV_per_atom": 141, "magnetic_order": "none"}, "notes_on_the_results": {"notes": ["Without the coupling, neither edge is a threefold level that lies clear of the other bands, so no split-off energy is given.", "Spins at the valence edge: the band's two branches lie within 1 meV of each other. Near A they have no splitting that is linear in k, or one with a coefficient under 0.05 eV Å. The fit gives about 0.005, which is too small to be resolved here.", "Spins at the conduction edge: the band's two branches lie within 1 meV of each other. Near Γ they part by 2αk, with a linear coefficient α of 0.11 eV Å across [0 0 1] and next to nothing along it. The spins circle round the point at right angles to k, in Rashba's pattern. Their component along any one axis makes up at most 50% of their squared length, with each direction of k weighted by its splitting squared. Rashba's pattern makes up 100% of the spins' squared length, with the same weights."]}, "run_times": {"this_property": ["r²SCAN single point, 2 runs (11 atoms): 9 s (48 k-points) and 36 s (180 k-points) on 4 vCPUs.", "r²SCAN single point with band energies, 2 runs (11 atoms, 48 k-points): 12 s (bands at 13 k-points) and 17 s (bands at 50 k-points) on 4 vCPUs (AMD EPYC).", "r²SCAN+SOC single point with band energies (11 atoms, 48 k-points, with a search for the band edges over many further k-points): 25 s on 16 vCPUs (AMD EPYC).", "Together these used 12 vCPU-minutes."]}}